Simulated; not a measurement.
{"formula": "SrLaMnTiO6", "space_group": "Pc", "property": "band gap", "method": {"name": "HSE06, without phonons or spin–orbit coupling", "program": "dft", "known_error": "In our tests on 44 magnetic insulators of 3d metals, HSE06 missed the measured gap, mostly an edge of absorption, by 0.7 eV on average, and was usually too wide."}, "notes": ["Whether the gap is direct is judged in the zone of the magnetic cell, which is twice as large as the crystal's primitive cell and folds its bands.", "The remaining notes are on the crystal's structure and ground state.", "r²SCAN+U can choose the wrong magnetic order, or give one to a crystal that really has none."], "caution": "The crystal's structure or ground state is in some doubt; see the notes after the results.", "structure": {"cell": {"a": 5.631, "b": 5.613, "c": 9.433, "beta": 126.07}, "sites": [["Sr", "2a", 0, 0.2352, 0], ["La", "2a", 0.4915, 0.273, 0.4995], ["Mn", "2a", 0.7462, 0.248, 0.2494], ["Ti", "2a", 0.2487, 0.2473, 0.7504], ["O", "2a", 0.0248, 0.4769, 0.7806], ["O", "2a", 0.0687, 0.0195, 0.2842], ["O", "2a", 0.4455, 0.5083, 0.7178], ["O", "2a", 0.4816, 0.033, 0.7139], ["O", "2a", 0.5598, 0.2599, 0.0049], ["O", "2a", 0.9247, 0.2425, 0.4939]], "relaxed_in": "r²SCAN+U (U = 1.7 eV on Mn and 1.4 eV on Ti)", "starting_structure": "a calculated one from the Materials Project"}, "values": {"band_gap_eV": 2.02, "gap_type": "indirect", "least_direct_gap_eV": 2.61, "sizes_of_the_largest_moments_within_atomic_spheres_μB": {"Mn": 3.27}}, "ground_state": {"method": "r²SCAN+U", "program": "dft", "energy_above_hull_meV_per_atom": 29, "band_gap_eV": 0.67, "magnetic_order": "antiferromagnetic"}, "notes_on_the_results": {"notes": ["The remaining notes are on the crystal's structure and ground state.", "Another structure of this formula, one from the Materials Project in space group P2/c, lies 19 meV per atom below the crystal."]}, "run_times": {"this_property": ["HSE06 single point with band energies (40 atoms, 16 k-points, bands at 4 k-points, spin-polarised): 1.8 min on 32 vCPUs (Intel Xeon)."]}}